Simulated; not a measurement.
{"formula": "TiSnNbO6", "space_group": "P-31c", "property": "band gap", "method": {"name": "HSE06, without phonons or spin–orbit coupling, but for the values that name the coupling", "program": "dft", "known_error": "In our tests HSE06 closed several narrow gaps, of up to 0.3 eV, and an optical one of 0.75 eV. A zero can also be false where the real crystal has a lower symmetry."}, "notes": ["No moments were allowed, so a gap that needs them would be missed.", "The calculation keeps the crystal's symmetry, so it could miss a gap that needs orbitals or charges to order, or atoms to pair."], "caution": "The crystal's structure or ground state is in some doubt; see the notes after the results.", "structure": {"cell": {"a": 5.108, "c": 9.145}, "sites": [["Ti", "2c", "1/3", "2/3", 0.25], ["Sn", "2b", 0, 0, 0], ["Nb", "2d", "2/3", "1/3", 0.25], ["O", "12i", 0.0031, 0.3475, 0.1313]], "relaxed_in": "r²SCAN+U (U = 1.4 eV on Ti)", "starting_structure": "a calculated one from the Alexandria database"}, "values": {"band_gap_eV": 0.0, "band_gap_with_spin_orbit_eV": 0.0}, "ground_state": {"method": "r²SCAN+U", "program": "dft", "energy_above_hull_meV_per_atom": 108, "band_gap_eV": 0.0, "band_gap_with_spin_orbit_eV": 0.0, "magnetic_order": "none"}, "notes_on_the_results": {"notes": ["When HSE06 is made self-consistent with spin–orbit coupling, there is still no gap.", "The remaining notes are on the crystal's structure and ground state.", "The crystal comes out as a metal with its U, which suits insulators: a U favours moments, and an order of charges or orbitals that would open a gap can be missed."]}, "run_times": {"this_property": ["HSE06 single point with band energies, 2 runs (18 atoms, 75 k-points, bands at 7 k-points): 33 to 39 s each on 16 vCPUs (AMD EPYC).", "HSE06 single point (18 atoms, 75 k-points): 18 s on 16 vCPUs (AMD EPYC).", "r²SCAN single point (18 atoms, 48 k-points): 9 s on 4 vCPUs (AMD EPYC).", "r²SCAN single point (18 atoms, 600 k-points): 10 s on 16 vCPUs (AMD EPYC).", "r²SCAN single point with band energies (18 atoms, 320 k-points, bands at 144 k-points): 11 s on 16 vCPUs (AMD EPYC).", "r²SCAN+SOC single point with band energies (18 atoms, 196 k-points, with a search for the band edges over many further k-points): 19 s on 16 vCPUs (AMD EPYC).", "HSE06+SOC single point with band energies (18 atoms, 75 k-points, bands at 3 k-points): 2.5 min on 32 vCPUs (AMD EPYC).", "Together these used 1.9 vCPU-hours.", "Of these, the runs added for a hybrid functional (methods run: HSE06) used 8.8 vCPU-minutes.", "Of these, the runs added for HSE06 with spin–orbit coupling (methods run: HSE06, r²SCAN, r²SCAN+SOC, HSE06+SOC) used 1.8 vCPU-hours.", "A calculation may also rest on runs that weren't added for it."]}}